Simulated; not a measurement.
{"formula": "SrMn7O12", "space_group": "Im-3", "property": "magnetic moments under pressure", "method": {"name": "r²SCAN+U (U = 1.7 eV on Mn), from cells of slightly less and more volume with the shape and atoms relaxed, at 0 K", "program": "dft", "known_error": "In our tests of r²SCAN on three strongly magnetic metals, the net moment's fall with pressure was within 12% of the measured one in two of them, but three times too small in YFe₂, and in 29 crystals whose d ln m/d ln V was 1 or more, another meta-GGA found no magnetic order in half, and typically differed by a factor of two in the rest."}, "notes": ["The remaining notes are on the crystal's structure and ground state.", "r²SCAN+U can choose the wrong magnetic order, or give one to a crystal that really has none."], "caution": "The crystal's structure or ground state is in some doubt; see the notes after the results.", "structure": {"cell": {"a": 7.426}, "sites": [["Sr", "2a", 0, 0, 0], ["Mn", "6b", 0, 0.5, 0.5], ["Mn", "8c", 0.25, 0.25, 0.25], ["O", "24g", 0, 0.1799, 0.3116]], "relaxed_in": "r²SCAN+U (U = 1.7 eV on Mn)", "starting_structure": "a calculated one from the Materials Project"}, "values": {"log_moment_slope_with_log_volume": 0.36, "hydrostatic_bulk_modulus_GPa": 196}, "ground_state": {"method": "r²SCAN+U", "program": "dft", "energy_above_hull_meV_per_atom": 0, "magnetic_order": "ferromagnetic", "kind_of_order_is_decided_in_this_method": false}, "notes_on_the_results": {"notes": ["With 2% less and more volume (steps of 0.02 in ln V), and the shape and atoms relaxed, in the same magnetic order, the pressure changes by +4.10 and −3.72 GPa, which is a bulk modulus of 196 GPa.", "The integral of the spin density's size, which is 1.45 μB per atom, changes by −0.69% when squeezed and by +0.74% when stretched, so d ln m/d ln V is 0.36. The net moment doesn't change.", "The remaining notes are on the crystal's structure and ground state.", "The Mn ions lie on a symmetry axis and, by a rough count from the net moment, may have their d level partly filled, and no run started from a Jahn–Teller distortion that alternates from ion to ion. So r²SCAN+U could have missed a gap that needs such a distortion, or an order of the orbitals or charges.", "The ground state's Fermi level lies about 1.0 eV above a gap of about 0.4 eV, with 3 electrons between them for every 20 atoms.", "The crystal comes out as a metal with its U, which suits insulators: a U favours moments, and an order of charges or orbitals that would open a gap can be missed."]}, "run_times": {"this_property": ["r²SCAN+U relaxation in a fixed cell, 3 runs (20 atoms, 8×8×8 k-mesh, spin-polarised, 3 steps): 16 to 29 s each on 16 vCPUs (AMD EPYC), summing to 69 s."]}}